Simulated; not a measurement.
{"formula": "Sm3GaO6", "space_group": "Cmc2_1", "property": "infrared spectrum", "method": {"name": "r²SCAN, from the harmonic vibrations at Γ and the Born charges", "program": "our DFT code", "known_error": "In our tests of r²SCAN on 200 measured infrared and Raman lines of 41 crystals, half of the frequencies were within 1.6% and nine in ten within 7%, soft ones worst, but no intensity was compared with a measurement; none of those tests used our PAW files with 4f in the core."}, "notes": ["By symmetry, the optical modes are 13A2, seen in Raman spectra alone; and 16A1 + 12B1 + 16B2, seen in both Raman and infrared spectra.", "Only a few kinds of bond are examined in naming a mode's motion, so it may also stretch others.", "The lines are at their harmonic, transverse frequencies. Stability away from Γ wasn't calculated. Intensities are areas, averaged over directions and for a mole of the formula as it's written. A relative one has the largest as 100, and is null where symmetry forbids the line. Brackets give the direction of the field that is absorbed. Only the main shares of the kinetic energy are given.", "The remaining notes are on the crystal's structure and ground state.", "Sm is calculated as trivalent, with its 4f electrons held in the core, so their moment and levels are left out. Its PAW file is pslibrary's, regenerated with an added f projector that was set by agreement with VASP.", "Sm's empty 4f level may really lie below the conduction band, and narrow the gap.", "The gap in r²SCAN is usually too narrow, unless a real 4f level lies inside it."], "caution": "Some of these results are doubtful; see the notes after them.", "values": {"infrared_active_lines": 44, "strongest_line_cm-1": 312, "its_intensity_km_per_mol": 1441, "total_intensity_km_per_mol": 7506, "highest_polar_longitudinal_frequency_cm-1": 668, "lines": [{"frequency_cm-1": 72, "symmetry": "A2", "relative_intensity": null, "raman_active": true, "kinetic_energy": "Sm 81%"}, {"frequency_cm-1": 100, "symmetry": "B1 (∥ a)", "relative_intensity": 0, "raman_active": true, "kinetic_energy": "Sm 94%"}, {"frequency_cm-1": 109, "symmetry": "B1 (∥ a)", "relative_intensity": 0, "raman_active": true, "kinetic_energy": "Sm 93%"}, {"frequency_cm-1": 113, "symmetry": "B2 (∥ b)", "relative_intensity": 1, "raman_active": true, "kinetic_energy": "Sm 94%"}, {"frequency_cm-1": 113, "symmetry": "A1 (∥ c)", "relative_intensity": 0, "raman_active": true, "kinetic_energy": "Sm 91%"}, {"frequency_cm-1": 117, "symmetry": "A2", "relative_intensity": null, "raman_active": true, "kinetic_energy": "Sm 95%"}, {"frequency_cm-1": 126, "symmetry": "A1 (∥ c)", "relative_intensity": 0, "raman_active": true, "kinetic_energy": "Sm 54%, Ga 38%"}, {"frequency_cm-1": 131, "symmetry": "A1 (∥ c)", "relative_intensity": 0, "raman_active": true, "kinetic_energy": "Sm 97%"}, {"frequency_cm-1": 135, "symmetry": "B2 (∥ b)", "relative_intensity": 0, "raman_active": true, "kinetic_energy": "Sm 93%"}, {"frequency_cm-1": 135, "symmetry": "A2", "relative_intensity": null, "raman_active": true, "kinetic_energy": "Sm 88%"}, {"frequency_cm-1": 144, "symmetry": "A2", "relative_intensity": null, "raman_active": true, "kinetic_energy": "Sm 73%, Ga 19%"}, {"frequency_cm-1": 158, "symmetry": "B1 (∥ a)", "relative_intensity": 16, "raman_active": true, "kinetic_energy": "Ga 42%, Sm 36%, O 22%", "motion": "shifts GaO₄ groups"}, {"frequency_cm-1": 161, "symmetry": "B2 (∥ b)", "relative_intensity": 0, "raman_active": true, "kinetic_energy": "Sm 48%, Ga 38%"}, {"frequency_cm-1": 172, "symmetry": "A1 (∥ c)", "relative_intensity": 19, "raman_active": true, "kinetic_energy": "O 54%, Ga 27%, Sm 19%", "motion": "shifts GaO₄ groups"}, {"frequency_cm-1": 173, "symmetry": "A2", "relative_intensity": null, "raman_active": true, "kinetic_energy": "Sm 45%, Ga 35%, O 20%"}, {"frequency_cm-1": 181, "symmetry": "B2 (∥ b)", "relative_intensity": 16, "raman_active": true, "kinetic_energy": "Ga 47%, Sm 35%, O 18%", "motion": "shifts GaO₄ groups"}, {"frequency_cm-1": 188, "symmetry": "B2 (∥ b)", "relative_intensity": 0, "raman_active": true, "kinetic_energy": "Sm 86%"}, {"frequency_cm-1": 193, "symmetry": "A1 (∥ c)", "relative_intensity": 0, "raman_active": true, "kinetic_energy": "Sm 51%, Ga 30%, O 18%"}, {"frequency_cm-1": 217, "symmetry": "B1 (∥ a)", "relative_intensity": 3, "raman_active": true, "kinetic_energy": "Sm 79%"}, {"frequency_cm-1": 227, "symmetry": "A1 (∥ c)", "relative_intensity": 0, "raman_active": true, "kinetic_energy": "Sm 75%, O 18%"}, {"frequency_cm-1": 234, "symmetry": "A2", "relative_intensity": null, "raman_active": true, "kinetic_energy": "O 95%", "motion": "turns GaO₄ groups"}, {"frequency_cm-1": 237, "symmetry": "B2 (∥ b)", "relative_intensity": 0, "raman_active": true, "kinetic_energy": "Sm 54%, Ga 28%, O 19%"}, {"frequency_cm-1": 240, "symmetry": "B1 (∥ a)", "relative_intensity": 0, "raman_active": true, "kinetic_energy": "O 92%", "motion": "turns GaO₄ groups"}, {"frequency_cm-1": 241, "symmetry": "A1 (∥ c)", "relative_intensity": 0, "raman_active": true, "kinetic_energy": "O 56%, Ga 24%, Sm 20%", "motion": "stretches Sm–O"}, {"frequency_cm-1": 284, "symmetry": "A2", "relative_intensity": null, "raman_active": true, "kinetic_energy": "O 90%", "motion": "turns GaO₄ groups"}, {"frequency_cm-1": 304, "symmetry": "A1 (∥ c)", "relative_intensity": 13, "raman_active": true, "kinetic_energy": "O 88%", "motion": "stretches Sm–O"}, {"frequency_cm-1": 306, "symmetry": "B1 (∥ a)", "relative_intensity": 82, "raman_active": true, "kinetic_energy": "O 83%", "motion": "stretches Sm–O"}, {"frequency_cm-1": 312, "symmetry": "B2 (∥ b)", "relative_intensity": 100, "raman_active": true, "kinetic_energy": "O 81%", "motion": "bends GaO₄ groups"}, {"frequency_cm-1": 329, "symmetry": "B1 (∥ a)", "relative_intensity": 15, "raman_active": true, "kinetic_energy": "O 94%", "motion": "stretches Sm–O"}, {"frequency_cm-1": 329, "symmetry": "B2 (∥ b)", "relative_intensity": 1, "raman_active": true, "kinetic_energy": "O 97%", "motion": "turns GaO₄ groups"}, {"frequency_cm-1": 336, "symmetry": "B2 (∥ b)", "relative_intensity": 16, "raman_active": true, "kinetic_energy": "O 95%", "motion": "bends GaO₄ groups"}, {"frequency_cm-1": 341, "symmetry": "A1 (∥ c)", "relative_intensity": 60, "raman_active": true, "kinetic_energy": "O 87%", "motion": "bends GaO₄ groups"}, {"frequency_cm-1": 344, "symmetry": "A2", "relative_intensity": null, "raman_active": true, "kinetic_energy": "O 96%", "motion": "bends GaO₄ groups"}, {"frequency_cm-1": 344, "symmetry": "B1 (∥ a)", "relative_intensity": 10, "raman_active": true, "kinetic_energy": "O 98%", "motion": "stretches Sm–O"}, {"frequency_cm-1": 345, "symmetry": "A1 (∥ c)", "relative_intensity": 25, "raman_active": true, "kinetic_energy": "O 96%", "motion": "stretches Sm–O"}, {"frequency_cm-1": 351, "symmetry": "B1 (∥ a)", "relative_intensity": 11, "raman_active": true, "kinetic_energy": "O 97%", "motion": "stretches Sm–O"}, {"frequency_cm-1": 365, "symmetry": "A2", "relative_intensity": null, "raman_active": true, "kinetic_energy": "O 95%", "motion": "stretches Sm–O"}, {"frequency_cm-1": 378, "symmetry": "A2", "relative_intensity": null, "raman_active": true, "kinetic_energy": "O 96%", "motion": "stretches Sm–O"}, {"frequency_cm-1": 394, "symmetry": "A1 (∥ c)", "relative_intensity": 18, "raman_active": true, "kinetic_energy": "O 84%, Ga 16%", "motion": "bends GaO₄ groups"}, {"frequency_cm-1": 401, "symmetry": "A1 (∥ c)", "relative_intensity": 21, "raman_active": true, "kinetic_energy": "O 97%", "motion": "stretches Sm–O"}, {"frequency_cm-1": 414, "symmetry": "B1 (∥ a)", "relative_intensity": 6, "raman_active": true, "kinetic_energy": "O 97%", "motion": "stretches Sm–O"}, {"frequency_cm-1": 416, "symmetry": "A2", "relative_intensity": null, "raman_active": true, "kinetic_energy": "O 98%", "motion": "stretches Sm–O"}, {"frequency_cm-1": 417, "symmetry": "B2 (∥ b)", "relative_intensity": 6, "raman_active": true, "kinetic_energy": "O 89%", "motion": "stretches Sm–O"}, {"frequency_cm-1": 440, "symmetry": "B2 (∥ b)", "relative_intensity": 2, "raman_active": true, "kinetic_energy": "O 94%", "motion": "stretches Sm–O"}, {"frequency_cm-1": 481, "symmetry": "B1 (∥ a)", "relative_intensity": 0, "raman_active": true, "kinetic_energy": "O 90%", "motion": "stretches Sm–O"}, {"frequency_cm-1": 511, "symmetry": "B2 (∥ b)", "relative_intensity": 0, "raman_active": true, "kinetic_energy": "O 96%", "motion": "stretches Sm–O"}, {"frequency_cm-1": 542, "symmetry": "A1 (∥ c)", "relative_intensity": 0, "raman_active": true, "kinetic_energy": "O 93%"}, {"frequency_cm-1": 547, "symmetry": "A2", "relative_intensity": null, "raman_active": true, "kinetic_energy": "O 94%", "motion": "stretches Sm–O"}, {"frequency_cm-1": 554, "symmetry": "B2 (∥ b)", "relative_intensity": 23, "raman_active": true, "kinetic_energy": "O 89%", "motion": "stretches Ga–O antisymmetrically"}, {"frequency_cm-1": 565, "symmetry": "A1 (∥ c)", "relative_intensity": 0, "raman_active": true, "kinetic_energy": "O 89%"}, {"frequency_cm-1": 568, "symmetry": "B2 (∥ b)", "relative_intensity": 0, "raman_active": true, "kinetic_energy": "O 92%", "motion": "stretches Sm–O"}, {"frequency_cm-1": 578, "symmetry": "B1 (∥ a)", "relative_intensity": 26, "raman_active": true, "kinetic_energy": "O 94%", "motion": "stretches Ga–O antisymmetrically"}, {"frequency_cm-1": 598, "symmetry": "A2", "relative_intensity": null, "raman_active": true, "kinetic_energy": "O 91%"}, {"frequency_cm-1": 605, "symmetry": "A1 (∥ c)", "relative_intensity": 24, "raman_active": true, "kinetic_energy": "O 87%", "motion": "stretches Ga–O antisymmetrically"}, {"frequency_cm-1": 627, "symmetry": "B2 (∥ b)", "relative_intensity": 0, "raman_active": true, "kinetic_energy": "O 96%", "motion": "stretches Ga–O"}, {"frequency_cm-1": 637, "symmetry": "A1 (∥ c)", "relative_intensity": 0, "raman_active": true, "kinetic_energy": "O 99%", "motion": "stretches Ga–O symmetrically"}, {"frequency_cm-1": 661, "symmetry": "B2 (∥ b)", "relative_intensity": 0, "raman_active": true, "kinetic_energy": "O 96%", "motion": "stretches Ga–O"}]}, "structure": {"cell": {"a": 9.072, "b": 11.37, "c": 5.527}, "sites": [["Sm", "4a", 0, 0.1034, 0], ["Sm", "8b", 0.1928, 0.3942, 0.0454], ["Ga", "4a", 0, 0.3077, 0.5782], ["O", "4a", 0, 0.2845, 0.2488], ["O", "4a", 0, 0.4591, 0.7121], ["O", "8b", 0.1554, 0.2386, 0.7489], ["O", "8b", 0.1597, 0.0142, 0.2742]], "relaxed_in": "r²SCAN", "starting_structure": "a measured one from the Crystallography Open Database"}, "ground_state": {"method": "r²SCAN", "program": "our DFT code", "energy_above_hull_meV_per_atom": 0, "magnetic_order_without_4f_moments": "none"}, "notes_on_the_results": {"notes": ["The second strongest line, at 306 cm⁻¹, is 82% as strong as the strongest, so a small error could make them change places.", "The Born charges, as means over directions and each element's atoms, are 3.87 for Sm, 2.67 for Ga and −2.38 for O. A line's dipole needn't follow from the mean Born charges, since their principal values run from −2.91 to −1.94 for O."]}, "run_times": {"this_property": ["Our DFT code, r²SCAN DFPT Γ-point phonons, permittivity and Born charges with their ground state (20 atoms, 36 k-points, 96-point k-mesh for the field's response in a reduced basis): 6.3 min on 16 vCPUs (AMD EPYC)."]}}